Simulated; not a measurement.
{"material": "amorphous SiO₂/largely crystalline HfO₂ with an oxide layer of 50% In and 50% Zr", "family": "dipole layers between amorphous silica and largely crystalline hafnia", "design": {"dopant": "Zr", "codopant": "In", "share": 50}, "added_cations_1e14_per_cm2": {"In": 3.63, "Zr": 3.63}, "method": "Learned potentials made this structure. NEP89 quenched the two films, and PET-MAD relaxed them, and then, with every mass set to 25 u, melted the middle of the stack at 5000 K, held it at 3200 K for 4.5 ps, cooled it to 1400 K in 9 ps and then to 100 K, and relaxed it. r²SCAN at 500 eV (PAW, Γ point, dipole correction) then relaxed it for up to 12 steps, towards 0.12 eV/Å. Atoms tagged 0 stayed where the potentials put them, and those tagged 2 moved as one body. The undoped stacks' and crystalline oxides' values were calculated beforehand in the DFT code, with the same PAW files. A threshold shift is the vacuum step of a blank, which is the same stack with a layer of HfO₂, less this stack's.", "check_against_measurements": "This method missed its check: for six elements, differences between mean shifts were 0.32 V off, where 0.25 was allowed and predicting no change gives 0.44. That supports a large change's direction, and not its size. The other quantities are unchecked. No measured shift was compared for In. No measured shift was compared for Zr.", "limits": "There is no silicon channel, gate metal or fixed charge, and the layer was put at the interface by hand. The potentials have no explicit long-range electrostatics. PET-MAD's energies favour large dipoles more than r²SCAN's do, so it probably exaggerates differences between layers. The slab's free faces can set its gap. The melt's height is fixed by an assumed volume for each oxide, which the added thickness mostly repeats.", "note": "This is one small glass. Its step scatters from glass to glass by 0.6 to 1.2 V, depending on the layer, so only the mean of many is a prediction. A state's shares are as the DFT code divides it among the atoms, and another division would give other shares.", "zero_of_the_shifts": "The blank only adds HfO₂ to HfO₂, which should shift nothing, yet its vacuum step lies 0.26 ± 0.05 V from that of the stack with no layer, for an unknown cause. So the zero of these shifts is unsure by about that much, and those from the blank were mostly more negative than the measured ones. This layer's mean shift is negative from the blank and positive from the stack with no layer, so the calculation doesn't show which way it moves a threshold.", "threshold_shift_of_all_cells_V": {"mean": -0.121, "standard_error": 0.066, "cells": 128, "mean_from_the_stack_with_no_layer": 0.144}, "r2SCAN": {"vacuum_step_hafnia_less_silica_eV": -0.861, "slab_gap_eV": 3.426, "highest_filled_state_shares": {"O": 0.94, "Si": 0.0, "Hf": 0.05, "Zr": 0.01, "In": 0.0}, "lowest_empty_state_shares": {"O": 0.54, "Si": 0.09, "Hf": 0.03, "Zr": 0.02, "In": 0.32}, "threshold_shift_V": -0.841, "largest_force_left_eV_per_angstrom": 0.096, "dopants": {"In": {"effective_coordination_number": 4.8, "oxygen_bond_angstrom": 2.107, "share_of_its_oxygens_on_Si": 0.35, "share_of_its_oxygens_on_Hf": 0.75}, "Zr": {"effective_coordination_number": 5.27, "oxygen_bond_angstrom": 2.076, "share_of_its_oxygens_on_Si": 0.18, "share_of_its_oxygens_on_Hf": 0.71}}, "Si_O_Si_bridges": 40, "oxygens_on_one_Si": 16, "O_O_bonds": 0}, "structure_from_the_learned_potentials": {"cell_angstrom": [10.5, 10.5, 29.0], "elements": "O O O O O Si Si Si Si O Si Si O O O O O O O O Si Si O O Si Si O O O O Si O O Si Si O O Si O O Si Si Si Si O Si O O O O O O Si Si O O O Si O O O O O Si O O O O O Si O O Hf O Hf Hf Hf Hf O O O O O O O O O O O Hf O O O O O O O O O O O O O O Hf Hf Hf O O O O O Hf Hf Hf O O O O O Hf Hf Hf Hf Hf Hf O Hf O Hf Hf O O O O O Hf Hf O O Hf O O O O O Zr O O O In O O Zr Zr O In In O O O In O O Zr O", "tags": "0110100111100100111001010110001111000011111110111000011100000000001110012211112111212112212221211212122112122121212112121221222211221111212221121111111111111111111111", "positions_angstrom": [[1.5, 6.109, 8.605], [0.663, 3.932, 10.497], [10.225, 8.784, 16.995], [9.453, 1.032, 5.278], [6.632, 4.889, 14.164], [4.208, 8.184, 6.283], [9.647, 2.476, 6.073], [1.139, 8.256, 13.267], [5.506, 6.021, 13.956], [0.106, 1.656, 11.587], [7.156, 4.398, 9.533], [3.072, 6.487, 8.472], [7.533, 4.379, 7.974], [9.994, 5.097, 12.556], [8.498, 3.562, 5.66], [2.8, 2.696, 7.597], [2.14, 1.678, 9.84], [0.957, 6.992, 14.304], [3.632, 9.507, 10.507], [9.347, 2.106, 7.636], [7.524, 4.675, 6.388], [9.935, 4.945, 10.939], [7.769, 8.031, 7.717], [7.494, 3.095, 15.965], [6.704, 9.218, 7.747], [0.342, 7.131, 8.975], [8.869, 10.402, 12.436], [3.265, 4.152, 5.513], [8.193, 6.123, 6.004], [9.105, 8.671, 5.477], [1.349, 2.533, 11.013], [5.422, 2.897, 12.26], [9.1, 0.531, 9.792], [6.354, 2.152, 11.197], [9.963, 10.041, 5.79], [0.976, 9.902, 5.27], [5.645, 8.907, 6.562], [2.952, 1.328, 8.462], [5.762, 0.626, 10.965], [2.408, 2.793, 12.221], [8.807, 8.808, 12.66], [2.605, 8.231, 10.596], [9.134, 1.039, 11.349], [8.928, 2.308, 16.191], [10.004, 6.379, 10.127], [2.338, 2.895, 6.041], [7.902, 2.04, 11.652], [3.496, 6.956, 10.005], [6.221, 5.674, 9.766], [3.351, 7.867, 7.636], [0.69, 3.065, 5.908], [9.98, 10.101, 7.412], [4.397, 5.188, 6.151], [4.924, 10.268, 9.9], [5.904, 9.091, 9.237], [7.826, 8.148, 11.61], [5.934, 4.643, 5.948], [2.359, 10.478, 5.885], [3.961, 5.355, 7.719], [3.424, 9.337, 5.463], [2.252, 0.192, 7.517], [2.692, 1.472, 5.29], [4.458, 0.77, 8.726], [8.807, 7.499, 6.61], [10.143, 7.243, 7.473], [4.354, 6.725, 5.536], [1.224, 8.36, 9.686], [8.496, 4.388, 10.449], [6.357, 3.005, 9.818], [9.003, 0.622, 8.193], [7.481, 0.161, 7.764], [5.294, 6.948, 12.702], [3.868, 4.99, 23.301], [5.018, 3.239, 23.726], [0.724, 3.567, 17.266], [5.254, 1.524, 19.371], [10.298, 5.332, 14.525], [7.084, 5.16, 16.146], [10.268, 3.249, 23.73], [3.791, 0.057, 19.61], [4.548, 1.677, 17.413], [1.435, 3.219, 20.108], [2.576, 3.247, 23.677], [1.103, 10.115, 20.097], [5.338, 4.991, 21.912], [6.929, 1.414, 18.131], [3.381, 7.121, 16.256], [5.337, 8.492, 21.91], [10.264, 10.248, 23.725], [0.041, 8.649, 19.076], [7.822, 10.246, 23.675], [7.864, 8.496, 21.718], [5.339, 1.494, 21.907], [9.486, 2.338, 17.723], [2.573, 10.244, 23.672], [1.44, 9.468, 14.302], [1.196, 5.106, 15.951], [2.617, 1.499, 21.717], [7.498, 4.96, 18.238], [2.615, 8.498, 21.713], [1.674, 1.694, 17.494], [5.015, 10.243, 23.722], [5.012, 6.741, 23.725], [6.557, 6.623, 20.095], [7.296, 8.472, 19.424], [1.203, 10.249, 22.199], [3.325, 8.423, 19.629], [7.866, 4.995, 21.72], [10.264, 6.745, 23.726], [3.86, 6.251, 19.498], [7.821, 6.749, 23.676], [5.843, 6.852, 15.378], [6.456, 3.243, 22.2], [8.337, 1.563, 19.556], [1.206, 3.249, 22.202], [6.533, 10.366, 20.118], [4.203, 3.33, 19.618], [7.868, 1.498, 21.719], [2.001, 8.523, 18.214], [7.825, 3.246, 23.677], [2.137, 5.083, 19.635], [3.865, 8.492, 23.298], [9.116, 8.496, 23.303], [8.857, 5.122, 19.671], [6.452, 6.743, 22.201], [9.119, 4.995, 23.304], [2.571, 6.748, 23.668], [3.871, 1.492, 23.301], [1.349, 6.937, 20.105], [8.432, 9.25, 16.045], [6.454, 10.244, 22.2], [0.087, 8.498, 21.913], [9.1, 7.283, 19.522], [6.592, 3.048, 20.091], [4.673, 1.588, 14.65], [7.358, 8.169, 17.413], [9.119, 1.498, 23.304], [5.124, 8.426, 16.578], [0.089, 1.502, 21.914], [2.616, 4.993, 21.715], [1.201, 6.747, 22.197], [4.104, 5.097, 14.156], [6.362, 9.828, 15.81], [0.087, 4.997, 21.911], [5.165, 4.884, 17.143], [5.09, 8.456, 18.581], [3.29, 5.132, 16.135], [9.206, 3.234, 20.104], [3.576, 9.745, 16.214], [2.569, 4.318, 17.842], [6.247, 1.363, 16.067], [10.317, 8.313, 12.358], [0.131, 4.975, 18.619], [3.16, 1.236, 16.139], [5.458, 4.889, 19.208], [8.961, 9.987, 19.235], [1.723, 8.45, 16.098], [2.129, 1.36, 19.548], [8.846, 5.89, 15.667], [8.606, 0.785, 15.755], [2.313, 8.01, 12.158], [6.214, 7.239, 10.937], [2.749, 3.117, 15.302], [10.074, 3.229, 15.46], [3.898, 3.082, 13.496], [8.521, 8.539, 14.248]]}, "structure_after_r2SCAN": {"cell_angstrom": [10.5, 10.5, 29.0], "elements": "O O O O O Si Si Si Si O Si Si O O O O O O O O Si Si O O Si Si O O O O Si O O Si Si O O Si O O Si Si Si Si O Si O O O O O O Si Si O O O Si O O O O O Si O O O O O Si O O Hf O Hf Hf Hf Hf O O O O O O O O O O O Hf O O O O O O O O O O O O O O Hf Hf Hf O O O O O Hf Hf Hf O O O O O Hf Hf Hf Hf Hf Hf O Hf O Hf Hf O O O O O Hf Hf O O Hf O O O O O Zr O O O In O O Zr Zr O In In O O O In O O Zr O", "tags": "0110100111100100111001010110001111000011111110111000011100000000001110012211112111212112212221211212122112122121212112121221222211221111212221121111111111111111111111", "positions_angstrom": [[1.5, 6.109, 8.605], [0.542, 3.861, 10.317], [9.944, 8.638, 16.77], [9.453, 1.032, 5.278], [6.408, 4.763, 13.957], [4.208, 8.184, 6.283], [9.647, 2.476, 6.073], [0.934, 8.21, 13.139], [5.322, 5.941, 13.778], [0.063, 1.641, 11.581], [7.073, 4.323, 9.503], [3.072, 6.487, 8.472], [7.533, 4.379, 7.974], [9.953, 5.022, 12.425], [8.498, 3.562, 5.66], [2.8, 2.696, 7.597], [2.073, 1.62, 9.798], [0.725, 6.958, 14.194], [3.603, 9.494, 10.504], [9.347, 2.106, 7.636], [7.524, 4.675, 6.388], [9.859, 4.889, 10.823], [7.769, 8.031, 7.717], [7.235, 2.946, 15.734], [6.704, 9.218, 7.747], [0.327, 7.118, 8.96], [8.831, 10.338, 12.388], [3.265, 4.152, 5.513], [8.193, 6.123, 6.004], [9.105, 8.671, 5.477], [1.257, 2.516, 10.912], [5.352, 2.852, 12.105], [9.091, 0.519, 9.784], [6.341, 2.08, 11.129], [9.963, 10.041, 5.79], [0.976, 9.902, 5.27], [5.645, 8.907, 6.562], [2.952, 1.328, 8.462], [5.786, 0.539, 10.94], [2.324, 2.864, 12.066], [8.66, 8.735, 12.471], [2.563, 8.228, 10.585], [9.1, 1.009, 11.344], [8.669, 2.157, 15.942], [9.94, 6.33, 10.04], [2.338, 2.895, 6.041], [7.869, 2.008, 11.652], [3.493, 6.966, 10.002], [6.063, 5.526, 9.774], [3.351, 7.867, 7.636], [0.69, 3.065, 5.908], [9.98, 10.101, 7.412], [4.397, 5.188, 6.151], [4.901, 10.234, 9.882], [5.846, 9.054, 9.187], [7.674, 8.213, 11.344], [5.934, 4.643, 5.948], [2.359, 10.478, 5.885], [3.961, 5.355, 7.719], [3.424, 9.337, 5.463], [2.252, 0.192, 7.517], [2.692, 1.472, 5.29], [4.458, 0.77, 8.726], [8.807, 7.499, 6.61], [10.143, 7.243, 7.473], [4.354, 6.725, 5.536], [1.198, 8.355, 9.658], [8.394, 4.356, 10.428], [6.372, 2.866, 9.71], [9.003, 0.622, 8.193], [7.481, 0.161, 7.764], [5.171, 6.953, 12.58], [3.529, 4.819, 23.034], [4.679, 3.068, 23.459], [0.44, 3.407, 17.061], [4.94, 1.34, 19.105], [10.066, 5.266, 14.39], [6.84, 5.01, 15.969], [9.929, 3.077, 23.463], [3.473, -0.118, 19.364], [4.249, 1.495, 17.156], [1.112, 3.044, 19.814], [2.237, 3.075, 23.41], [0.755, 9.974, 19.837], [5.0, 4.819, 21.645], [6.633, 1.237, 17.872], [3.151, 6.992, 16.025], [4.999, 8.32, 21.643], [9.926, 10.076, 23.458], [-0.27, 8.485, 18.837], [7.484, 10.075, 23.409], [7.526, 8.324, 21.451], [5.0, 1.322, 21.64], [9.213, 2.162, 17.483], [2.234, 10.072, 23.406], [1.168, 9.449, 14.148], [0.955, 4.963, 15.75], [2.278, 1.327, 21.451], [7.216, 4.773, 18.03], [2.277, 8.326, 21.446], [1.406, 1.541, 17.194], [4.676, 10.071, 23.456], [4.674, 6.569, 23.458], [6.236, 6.458, 19.837], [6.988, 8.317, 19.174], [0.865, 10.077, 21.933], [3.051, 8.242, 19.393], [7.528, 4.823, 21.454], [9.925, 6.573, 23.459], [3.553, 6.085, 19.256], [7.482, 6.578, 23.409], [5.653, 6.716, 15.216], [6.118, 3.071, 21.933], [8.032, 1.412, 19.306], [0.868, 3.078, 21.935], [6.202, 10.205, 19.858], [3.902, 3.158, 19.373], [7.529, 1.326, 21.452], [1.721, 8.37, 17.994], [7.486, 3.075, 23.41], [1.826, 4.925, 19.384], [3.527, 8.32, 23.032], [8.777, 8.324, 23.037], [8.576, 4.97, 19.446], [6.114, 6.571, 21.934], [8.78, 4.823, 23.038], [2.233, 6.576, 23.402], [3.532, 1.321, 23.034], [1.018, 6.772, 19.847], [8.168, 9.097, 15.811], [6.116, 10.072, 21.933], [-0.251, 8.326, 21.647], [8.788, 7.119, 19.273], [6.288, 2.848, 19.827], [4.458, 1.443, 14.399], [7.077, 8.023, 17.169], [8.781, 1.326, 23.038], [4.876, 8.289, 16.346], [-0.25, 1.33, 21.647], [2.278, 4.821, 21.449], [0.863, 6.575, 21.93], [3.899, 5.067, 13.951], [6.117, 9.673, 15.54], [-0.252, 4.825, 21.645], [4.892, 4.731, 16.928], [4.806, 8.304, 18.344], [3.038, 4.996, 15.924], [8.898, 3.076, 19.861], [3.335, 9.613, 15.971], [2.287, 4.157, 17.612], [5.991, 1.201, 15.828], [10.158, 8.197, 12.164], [-0.17, 4.827, 18.374], [2.892, 1.094, 15.838], [5.162, 4.713, 18.983], [8.632, 9.81, 18.986], [1.486, 8.336, 15.908], [1.823, 1.184, 19.265], [8.59, 5.771, 15.525], [8.37, 0.632, 15.497], [2.198, 7.986, 12.122], [6.064, 7.198, 10.804], [2.602, 3.037, 15.058], [9.809, 3.111, 15.241], [3.817, 3.052, 13.321], [8.312, 8.361, 14.019]]}, "run_times": ["melt and quench of 2 cells with the learned potential PET-MAD, 64 runs (166 atoms): 2,356 to 4,833 s each on 4 vCPUs (AMD EPYC, Intel Xeon).", "r²SCAN relaxation, 128 runs (166 atoms): 92 to 1,070 s each on 16 vCPUs (AMD EPYC, Intel Xeon).", "HSE06 single point, 4 runs (166 atoms): 469 to 972 s each on 16 vCPUs (AMD EPYC, Intel Xeon)."]}